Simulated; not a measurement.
{"formula": "KCeGeSe4", "space_group": "P2_1", "property": "a calculation that gave no result", "of": {"calculation": "a core-hole calculation", "settings": {"element": "Se"}}, "method": {"name": "a core-hole calculation in r²SCAN, for the crystal as relaxed in r²SCAN+rVV10", "program": "VASP 6.6.1"}, "notes": ["The remaining notes are on the crystal's structure and ground state.", "r²SCAN leaves the 4f electron of trivalent Ce at the Fermi level, which can make an insulator a metal. A partly filled 4f shell has several states in r²SCAN, and a calculation can end in one that is up to 0.1 eV per atom above the lowest.", "r²SCAN+rVV10 can choose the wrong magnetic order, or give one to a crystal that really has none."], "caution": "The crystal's structure or ground state is in some doubt; see the notes after the results.", "structure": {"cell": {"a": 6.866, "b": 7.031, "c": 8.885, "beta": 107.93}, "sites": [["K", "2a", 0.2461, 0, 0.4381], ["Ce", "2a", 0.2659, 0.0106, 0.9431], ["Ge", "2a", 0.2838, 0.4752, 0.1841], ["Se", "2a", 0.0779, 0.4228, 0.9208], ["Se", "2a", 0.0865, 0.4723, 0.3549], ["Se", "2a", 0.4678, 0.732, 0.7656], ["Se", "2a", 0.4886, 0.75, 0.22]], "relaxed_in": "r²SCAN+rVV10", "starting_structure": "a calculated one from the Materials Project"}, "ground_state": {"method": "r²SCAN+rVV10", "program": "our DFT code", "energy_above_hull_meV_per_atom": 0, "magnetic_order": "ferromagnetic", "kind_of_order_is_decided_in_this_method": false}, "notes_on_the_results": {"notes": ["The electrons did not reach self-consistency.", "The remaining notes are on the crystal's structure and ground state.", "The magnetic order is undecided, since the lowest states are too close to rank with confidence.", "Beside the open 4f shell of trivalent Ce, the gap in r²SCAN+rVV10 usually opens at the 4f levels, and one of this size was typically a third of HSE06's in our tests."]}, "run_times": {"this_calculation": ["VASP, r²SCAN ground state with its core levels (14 atoms, 96 k-points, spin-polarised): 1.7 h on 16 vCPUs (AMD EPYC).", "VASP, r²SCAN ΔSCF core-level binding energy from a ground state and a core-hole run, with its SCF unconverged (56 atoms, 9 k-points, spin-polarised): 4.9 h on 16 vCPUs (AMD EPYC).", "Together these used 105 vCPU-hours."]}}